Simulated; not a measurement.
{"formula": "Y2O2S", "space_group": "P-3m1", "property": "point defect", "of": {"defect": "interstitial O"}, "method": {"name": "r²SCAN supercell at one k-point, searched from several starting structures in PBEsol, relaxed in VASP, given its energies by single points in our DFT code, corrected for its size, and set against HSE06's band edges", "program": "VASP 6.6.1 for the supercells' structures, with our DFT code for their energies, our DFT code for the band edges and the permittivity, and pydefect 0.10.1 for the correction", "known_error": "This sort of defect wasn't checked systematically, but donors' levels deeper than 0.1 eV were 0.4 eV from measured ones on average, and anion vacancies' 0.6 eV; formation energies were 0.5 eV off for Schottky and Frenkel pairs, nearly all in halides, and a like calculation of neutral oxygen vacancies was 0.8 eV off. All those tests but the oxygen vacancies' had VASP's energies for the supercells, and not our DFT code's. The cells weren't relaxed again in our DFT code, which would usually change the energies only slightly. A capture's relaxation and emission peak are more sensitive to that."}, "notes": ["Charges from +4 to −2 were calculated, in a supercell of 60 atoms whose images lie 10.1 Å apart. There, at one mean-value k-point, away from Γ, VASP relaxed 25 defect structures with PBEsol, and then, with r²SCAN, the best at each charge that the defect held. A relaxation stops, often at its first step in the second functional, once it is predicted to gain under 4 meV more in the first or 8 meV in the second, and that gain is counted. One that runs out of steps may have up to 50 meV left. The size correction (after Kumagai and Oba) uses a static permittivity of 13.1 to 13.6 by axis.", "The remaining notes are on the crystal's structure and ground state.", "The gap in r²SCAN is typically 20 to 30% too narrow, by our tests."], "caution": "Some of these results are doubtful; see the notes after them.", "structure": {"cell": {"a": 3.792, "c": 6.6}, "sites": [["Y", "2d", "1/3", "2/3", 0.2831], ["O", "2d", "1/3", "2/3", 0.6292], ["S", "1a", 0, 0, 0]], "relaxed_in": "r²SCAN", "starting_structure": "a calculated one from the Materials Project"}, "values": {"host_band_gap_eV": 4.14, "stable_charges": [2, 1, 0, -2], "transition_levels": [{"charges": "+2/+1", "above_valence_band_eV": 0.05, "below_conduction_band_eV": 4.09}, {"charges": "+1/0", "above_valence_band_eV": 0.26, "below_conduction_band_eV": 3.88}, {"charges": "0/-2", "above_valence_band_eV": 1.61, "below_conduction_band_eV": 2.53}], "formation_energy_with_fermi_level_at_valence_band_top_eV": {"+3": 2.4, "+2": 1.76, "+1": 1.81, "0": 2.07, "-1": 4.37, "-2": 5.29}, "formation_energy_with_fermi_level_in_mid_gap_eV": 1.15, "growth_for_these_energies": {"favours_the_defect": "most", "chemical_potentials_from_elements_at_0_K_eV": {"O": -2.25}, "in_equilibrium_with": ["solid Y₂O₂(SO₄) (structure by analogy)"]}, "opposite_growth": {"chemical_potentials_from_elements_at_0_K_eV": {"O": -6.51}, "in_equilibrium_with": ["elemental Y", "solid Y₆S₅ from Alexandria"], "adds_to_formation_energy_eV": 4.27}, "unpaired_electrons": {"+2": 0, "+1": 1, "0": 0, "-2": 0}, "capture_of_a_carrier": {"charge_before": 1, "captures": "electron", "zero_phonon_line_eV": 3.88, "relaxation_energy_eV": 0.84, "mean_phonon_energy_meV": 41, "huang_rhys_factor": 20.7, "classical_barrier_to_nonradiative_capture_eV": 2.73, "emission_peak_if_radiative_eV": 3.04, "emission_width_at_300_K_eV": 0.54}}, "ground_state": {"method": "r²SCAN", "program": "our DFT code", "energy_above_hull_meV_per_atom": 0, "magnetic_order": "none"}, "notes_on_the_results": {"notes": ["Aligned by the mean electrostatic potential, HSE06's valence-band top lies 0.45 eV below r²SCAN's, and its conduction-band bottom 0.27 eV above r²SCAN's, whose gap is 3.42 eV with the supercell's settings. Unless it is said below, a deep level stays put while those edges move, so its depth changes by that edge's shift.", "The formation energies and levels are from single points in our DFT code with r²SCAN, at the same k-point, on the structures that VASP relaxed: the perfect cell's and the defect's at charges of +4, +3, +2, +1, 0, −1 and −2. The elements' energies are our DFT code's too, as the chemical potentials are. The structures, the spins, the orbitals that decide which states count and the relaxation that follows a capture are VASP's. So are r²SCAN's own gap and band edges above.", "The level (0/−2) takes more than one electron at once (negative U), and there the charge −1 lies 0.68 eV higher.", "At a charge of −2, it has 6 Y at 2.45 Å and 6 O at 2.54 Å. At a charge of 0, it has 1 S at 1.67 Å. At a charge of +1, with one unpaired electron and 71% of the atoms' spin on two S and one O, it has 1 S at 1.60 Å, and one S atom has moved 0.7 Å away from it. At a charge of +2, it has 1 S at 1.59 Å, and one S atom has moved 1.0 Å away from it.", "From its element at 0 K, whatever else that would form, it costs 2.25 eV less.", "At a charge of +1 the defect can capture an electron from the conduction-band bottom, which frees 3.88 eV. The atoms then move, by 4.2 amu^½ Å in mass-weighted distance, and give 0.84 eV to phonons, so the emission peaks at 3.04 eV. Of that relaxation, 0.24 eV is the correction for the cell's size, mostly for the ions' polarisation beyond it. The motion and its forces are only those within the cell. By the forces that set off that motion, the phonons' mean energy is 41 meV, and so the Huang–Rhys factor is 21. That makes the band 0.44 eV wide at half its height in the cold, and 0.54 eV at 300 K. The two states' parabolas cross 2.7 eV up, which is the classical barrier to capture without light. Any error in HSE06's gap passes into these energies. Stiff modes rule the phonons' mean energy, so the Huang–Rhys factor is a lower bound. In our tests in GaN, this method's emission peaks were 0.15 to 0.9 eV too low.", "That near the valence-band top, and at so high a charge, (+2/+1) may not lie in the gap at all, given the error of the correction for the cell's size.", "With the Fermi level at the valence-band top, the formation energy is 3.40 eV at a charge of +4. By these runs that charge is never stable, and in a larger cell the defect may not keep it.", "O₂ is taken as no richer than at 1000 K and 1 bar, and all else is at 0 K. With the Fermi level less than 1.50 eV below the conduction-band bottom its energy is below zero, so it would form until it had pushed the Fermi level back.", "At a charge of +3, where it isn't stable, the last carriers may be the band's own, which only so small a cell holds near the defect. The level (+2/+1) lies inside r²SCAN's own valence band, and would leave the gap if it moved with that edge to HSE06's. The level (+1/0) lies inside r²SCAN's own valence band, and would leave the gap if it moved with that edge to HSE06's. The charge +1 is stable by only 0.10 eV, which is within this method's error, so it may not be stable at all. Each charge's spin was chosen at a k-point that splits degenerate levels, and in PBEsol unless another came close there, so a higher one may be the true one. Only its likeliest places were calculated, so a lower one may have been missed. Only the nearest neighbours are listed, so longer bonds may be left out. HSE06 often makes so wide a gap too narrow, by a few tenths of an eV or, in the widest, by over 2 eV, so levels may lie further from one edge or both than is given, and one just inside the true gap may be missed. The edges' error also passes into the formation energies of charged states, and of those with a shallow or localised carrier."]}, "run_times": {"this_property": ["Our DFT code, r²SCAN single point, 9 runs: from 5 s (5 atoms, 144 k-points) to 47 s (61 atoms, 1 k-point, spin-polarised, charged cell) on 4 vCPUs (Intel Xeon), summing to 4.3 min.", "Our DFT code, HSE06 single point with band energies (5 atoms, 75 k-points, bands at 3 k-points): 10 s on 16 vCPUs (AMD EPYC).", "Our DFT code, r²SCAN single point with band energies (5 atoms, 288 k-points, bands at 4 k-points): 6 s on 4 vCPUs (AMD EPYC).", "Our DFT code, r²SCAN DFPT Γ-point phonons, permittivity and Born charges with their ground state (5 atoms, 144 k-points, further k-points of its own for the field's response): 19 s on 4 vCPUs (AMD EPYC).", "pydefect, finite-size charge corrections, 25 runs: 2 to 4 s each on 4 vCPUs, summing to 56 s.", "Its runs, timed or not, include those on the perfect crystal, and any on an element, but not those behind its hull of competing phases."]}}